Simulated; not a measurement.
{"formula": "Mg3RhGa4", "space_group": "C2/m", "property": "Bader charges", "method": {"name": "r²SCAN, with Bader's analysis of the density", "program": "our DFT code", "known_error": "In our tests on over 100 crystals, our DFT code's and VASP's mean charges of an element differed by 0.01 e in the median, and by about 0.3 e at most, in perchlorates, where our DFT code's match a calculation with all the electrons."}, "notes": ["Sites are numbered by element in the order of the structure's list, and are given only where an element's atoms differ by 0.05 e or more.", "A Bader charge is not an oxidation state: in a salt it's usually smaller, and in an alloy it also counts how the atoms share the space.", "Our own script averages the atoms' charges, and gives any maximum of the density on a bond between two like atoms of a non-metal or metalloid to those atoms.", "Electrons between the atoms, as in an electride, count as an atom's unless the density has a maximum there."], "values": {"mean_charges_e": {"Mg": 1.52, "Rh": -1.45, "Ga": -0.78}, "charges_of_unlike_sites_e": {"Ga1": -0.37, "Ga2": -1.19}, "mean_basin_volumes_Å3": {"Mg": 7.3, "Rh": 25.0, "Ga": 24.4}}, "structure": {"cell": {"a": 11.964, "b": 4.343, "c": 5.675, "beta": 101.4}, "sites": [["Mg", "2a", 0, 0, 0], ["Mg", "4i", 0.298, 0, 0.1933], ["Rh", "2d", 0, 0.5, 0.5], ["Ga", "4i", 0.114, 0, 0.5188], ["Ga", "4i", 0.3456, 0, 0.7413]], "relaxed_in": "r²SCAN", "starting_structure": "a calculated one from the Alexandria database"}, "ground_state": {"method": "r²SCAN", "program": "our DFT code", "energy_above_hull_meV_per_atom": 103, "magnetic_order": "none"}, "run_times": {"this_property": ["Our DFT code, r²SCAN single point with Bader charges (8 atoms, 720 k-points): 19 s on 16 vCPUs (Intel Xeon)."]}}